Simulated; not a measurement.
{"formula": "Fr2TlAlCl6", "space_group": "Fm-3m", "property": "electric field gradients and quadrupole couplings", "method": {"name": "r²SCAN+rVV10", "program": "dft", "known_error": "In our tests on 74 crystals, 83 quadrupole couplings of various elements lay typically 10% from the measured ones, and within 25% four times in five, though small ones can be far off."}, "notes": ["The gradients are for atoms at rest. Vzz is the tensor's principal value of largest size. A coupling is the size of eQVzz/h, for the isotope's tabulated quadrupole moment Q (Stone, IAEA, INDC(NDS)-0833, 2021).", "Spin–orbit coupling is left out, which can move the gradients at and beside Tl. In our tests it moved some heavy elements' by next to nothing, and Bi's in Bi₂Se₃ by over half.", "The remaining notes are on the crystal's structure and ground state.", "Nearly all the compounds of Fr from which the hull is built are copies of like elements' compounds, so a missing competing phase is likelier than usual.", "Without spin–orbit coupling, the gap in r²SCAN+rVV10 of a halide of Tl or Pb is typically about 10% too narrow.", "With spin–orbit coupling a gap in r²SCAN+rVV10 is usually too narrow, so it needn't be nearer the real one than the gap without."], "values": {"sites": {"Fr": {"Vzz_1e21_V_per_m2": 0.0}, "Tl": {"Vzz_1e21_V_per_m2": 0.0}, "Al": {"Vzz_1e21_V_per_m2": 0.0}, "Cl": {"Vzz_1e21_V_per_m2": 11.2, "asymmetry": 0.0, "Vzz_axis": "along ⟨100⟩ (towards a neighbouring Al)", "isotope": "35Cl", "quadrupole_coupling_size_MHz": 22.2, "highest_NQR_line_MHz": 11.1}}}, "structure": {"cell": {"a": 10.713}, "sites": [["Fr", "8c", 0.25, 0.25, 0.25], ["Tl", "4a", 0, 0, 0], ["Al", "4b", 0.5, 0.5, 0.5], ["Cl", "24e", 0.2823, 0, 0]], "relaxed_in": "r²SCAN+rVV10", "starting_structure": "a guess, made by putting other elements into another crystal's structure, with its cell estimated from like compounds, by learned potentials and a fit to DFT's volumes"}, "ground_state": {"method": "r²SCAN+rVV10", "program": "dft", "energy_above_hull_meV_per_atom": 9, "magnetic_order": "none"}, "notes_on_the_results": {"notes": ["Among the atoms of Cl, Vzz lies along 3 different directions.", "By Löwdin's projections, Cl's p orbital along the axis of Vzz holds 1.69 electrons, and the two across it 1.93 each on average. These counts move charge from anions to cations, so they compare only between sites with like neighbours, and to about 0.03 electron. In our tests such counts followed large changes of a gradient, but not always those of about 10%."]}, "run_times": {"this_property": ["r²SCAN+rVV10 single point with electric field gradients (10 atoms, 5×5×5 k-mesh): 21 s on 4 vCPUs (Intel Xeon).", "r²SCAN+rVV10 single point (10 atoms, 5×5×5 k-mesh): 24 s on 4 vCPUs (Intel Xeon).", "Together these used 3.0 vCPU-minutes."]}}